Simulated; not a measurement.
{"formula": "ScTaO4", "space_group": "P2_1/c", "property": "lattice thermal conductivity", "of": {"temperature_K": 600}, "method": {"name": "the phonons' Boltzmann equation with three-phonon, four-phonon and isotope scattering, and wave-like tunnelling between branches, on forces from r²SCAN", "program": "The DFT code, phono3py 4.13 and FourPhonon 1.3, with our own scripts for the force constants", "known_error": "In our test of r²SCAN near 300 K on 7 crystals with such strongly damped phonons, it was typically a factor of 1.4 from the measured value, and mostly too low."}, "notes": ["The crystal is taken as perfectly ordered, and any mixing of its elements on one kind of site, as in a solid solution, would usually lower the conductivity, and greatly if their masses differ widely.", "The conductivity is a mean over directions, for the perfect lattice as it is at 0 K, whether or not that survives to this temperature.", "The force constants were fitted to the forces in 118 randomly displaced supercells, with Born charges found by perturbation theory with r²SCAN.", "The strongest bonds set the cubic forces' share, which says little of a loosely held atom.", "The carriers' medians are weighted by the heat that each mode carries, and that of the free path needn't be the product of the other two. These medians follow whichever modes still carry the heat, so more scattering can raise them.", "Branches are counted from the lowest at each wavevector.", "The phonons' mesh has 729 wavevectors, and a listed mode's share of the heat is that of all its equivalent wavevectors together. The modes nearest Γ also stand for the longer waves that the mesh misses, so their shares, and those of the lowest frequencies, depend on the mesh.", "Tunnelling between branches is in the conductivity, and is left out of the shares of the heat and of the medians.", "The grains' walls are taken to scatter every phonon. The values by axis within one grain have the bulk crystal's tunnelling.", "Wavevectors q are in the reciprocal axes of the conventional cell.", "The values leave out spin–orbit coupling.", "The remaining notes are on the crystal's structure and ground state.", "In a wide-gap oxide of Ti, V, Nb, Ta, Mo or W, the gap in r²SCAN is typically 0 to 15% below the measured edge of absorption, by our tests."], "caution": "Some of these results are doubtful; see the notes after them.", "structure": {"cell": {"a": 5.706, "b": 4.775, "c": 5.677, "beta": 112.93}, "sites": [["Sc", "2a", 0, 0, 0], ["Ta", "2d", 0.5, 0, 0.5], ["O", "4e", 0.1681, 0.1828, 0.3642], ["O", "4e", 0.3626, 0.707, 0.6682]], "relaxed_in": "r²SCAN", "starting_structure": "a calculated one from the Alexandria database"}, "values": {"conductivity_W_per_m_K": 4.5, "conductivity_by_axis_W_per_m_K": {"a": 3.6, "b": 4.1, "c": 5.4}, "principal_conductivities_W_per_m_K": [3.6, 4.1, 5.7], "isotopically_pure_conductivity_W_per_m_K": 4.5, "conductivity_in_100_nm_grains_W_per_m_K": 3.8, "conductivity_by_axis_within_one_100_nm_grain_W_per_m_K": {"a": 3.0, "b": 3.5, "c": 4.6}, "frequency_below_which_heat_is_carried_in_100_nm_grains_cm-1": {"50%": 100, "90%": 286}, "percent_of_heat_by_the_lowest_three_branches_in_100_nm_grains": 58, "lattice_thermal_diffusivity_mm2_per_s": 1.4, "isochoric_heat_capacity_MJ_per_m3_K": 3.22, "heat_carriers": {"median_free_path_nm": 6.9, "median_speed_km_per_s": 3.2, "median_lifetime_ps": 2.2, "percent_of_heat_capacity_that_carries_half_the_heat": 2.0}, "frequency_below_which_heat_is_carried_cm-1": {"50%": 86, "90%": 261}, "percent_of_heat_by_frequency_cm-1": {"0 to 50": 23, "50 to 100": 35, "100 to 150": 18, "150 to 200": 9, "200 to 250": 4, "250 to 300": 3, "300 to 350": 2, "350 to 400": 1, "over 400": 4}, "percent_of_heat_by_branch": {"1": 26, "2": 21, "3": 17, "4": 5, "5": 5, "6": 4, "7 to 36": 22}, "modes_that_carry_the_most_heat": [{"branch": 3, "at": "q = (1/9, 0, 0)", "equivalent_wavevectors": 2, "frequency_cm-1": 53, "speed_km_per_s": 7.5, "lifetime_ps": 13, "percent_of_heat": 2.6}, {"branch": 1, "at": "q = (1/9, 0, −1/9)", "equivalent_wavevectors": 2, "frequency_cm-1": 30, "speed_km_per_s": 3.7, "lifetime_ps": 45, "percent_of_heat": 2.3}, {"branch": 1, "at": "q = (0, 1/9, 0)", "equivalent_wavevectors": 2, "frequency_cm-1": 30, "speed_km_per_s": 3.7, "lifetime_ps": 36, "percent_of_heat": 2.1}, {"branch": 1, "at": "q = (1/9, 1/9, 0)", "equivalent_wavevectors": 4, "frequency_cm-1": 35, "speed_km_per_s": 4.1, "lifetime_ps": 18, "percent_of_heat": 2.1}, {"branch": 3, "at": "q = (0, 0, 1/9)", "equivalent_wavevectors": 2, "frequency_cm-1": 54, "speed_km_per_s": 7.5, "lifetime_ps": 10, "percent_of_heat": 2.0}, {"branch": 1, "at": "q = (0, 0, 1/9)", "equivalent_wavevectors": 2, "frequency_cm-1": 29, "speed_km_per_s": 3.9, "lifetime_ps": 36, "percent_of_heat": 2.0}, {"branch": 3, "at": "q = (0, 1/9, 0)", "equivalent_wavevectors": 2, "frequency_cm-1": 48, "speed_km_per_s": 5.9, "lifetime_ps": 8.4, "percent_of_heat": 1.3}, {"branch": 2, "at": "q = (1/9, 1/9, −1/9)", "equivalent_wavevectors": 4, "frequency_cm-1": 41, "speed_km_per_s": 3.3, "lifetime_ps": 17, "percent_of_heat": 1.2}], "heat_capacity_weighted_anharmonic_linewidth_percent_of_frequency": 5.2, "cubic_forces_at_classical_thermal_displacements_percent_of_harmonic": 20, "four_phonon_percent_of_heat_carrying_phonons_scattering": 15, "tunnelling_percent_of_conductivity": 17}, "ground_state": {"method": "r²SCAN", "program": "dft", "energy_above_hull_meV_per_atom": 27, "magnetic_order": "none"}, "notes_on_the_results": {"notes": ["The direction of the lowest principal value lies 2° from a.", "The conductivity would be 15% higher without four-phonon scattering, and unchanged in the relaxation-time approximation.", "Our own correction for the longest sound waves, which phono3py's mesh samples poorly, gives 9% of the conductivity.", "Tunnelling isn't calculated again for the mean values without four-phonon scattering, with one isotope of each element and in grains, but is held at 0.74 W/(m K).", "By the fitted force constants, the lowest optical mode at Γ is 84 cm⁻¹, with 74% of its kinetic energy on Ta, 14% on Sc and 12% on O; and the lowest mode of the waves that double the cell, at q = (1/2, 1/2, 1/2), is 50 cm⁻¹, with 93% of its kinetic energy on Ta.", "At 600 K its phonons are strongly damped. Heat then also shifts their frequencies, which is left out, and can change the value by a third or more.", "A separate calculation of its harmonic spectrum, by frozen waves, found no imaginary mode at its own wavevectors.", "The remaining notes are on the crystal's structure and ground state.", "The crystal lies 27 meV per atom above another structure of this formula, one from the Materials Project in space group P2/c."]}, "run_times": {"this_property": ["Drawing of randomly displaced supercells: 2 s on 4 vCPUs (Intel Xeon).", "r²SCAN single point, 76 runs: from 12 s (48 atoms, 4 k-points) to 37 s (60 atoms, 6 k-points) on 4 vCPUs (AMD EPYC), summing to 29 min.", "r²SCAN single point, 46 runs: from 10 s (48 atoms, 12 k-points) to 22 s (60 atoms, 12 k-points) on 16 vCPUs, summing to 11 min.", "r²SCAN DFPT permittivity and Born charges with their ground state (12 atoms, 64 k-points, further k-points of its own for the field's response): 13 s on 16 vCPUs (AMD EPYC).", "phono3py and FourPhonon, phonon Boltzmann transport with three-phonon scattering and randomly sampled four-phonon processes, after a fit of force constants to given forces (12 atoms, 729 three-phonon q-points): 5.8 min on 16 vCPUs (AMD EPYC).", "Together these used 6.5 vCPU-hours."]}}